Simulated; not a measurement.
{"formula": "MnNiSb", "space_group": "F-43m", "property": "surface energy and work function", "of": {"face": "(1 1 1)", "terminations": ["Sb, with Ni at 0.85 Å beneath it as cut", "Mn, with Ni at 0.85 Å beneath it as cut"]}, "method": {"name": "r²SCAN on a slab", "program": "dft", "known_error": "In our r²SCAN tests on four faces of Fe and Ni, work functions were 0.25 to 1.0 eV too low, and Fe's mean surface energy matched measurement; other magnets' are untested."}, "notes": ["The slab was started in the crystal's magnetic order, and no other was tried at the face.", "The surface stress is rough: in our test on one face of a metal, it went from 0.8 to 1.9 N/m with the mesh and the thickness.", "The moments are sizes, for each element's outermost atoms, however deep those lie. Each is within a sphere whose radius is about 0.4 of its atom's shortest bond, so a change in that bond at the face changes the value by that alone.", "The cut breaks 20.0 Mn–Sb (2.94 Å), 6.7 Mn–Ni (2.55 Å) and 6.7 Ni–Sb (2.55 Å) bonds per nm², for the two new faces together.", "The slab's two sides differ, so its energy and stress are their means, and any pair of numbers is in the order of the terminations.", "The slab is bare and stoichiometric. A learned potential (PET-OMat) chose its cut and starting positions, from which r²SCAN relaxed it, with its middle held. A reconstruction may have been missed, and no other thickness was tried.", "The values leave out spin–orbit coupling.", "The remaining notes are on the crystal's structure and ground state.", "r²SCAN can give a metal moments that are too large, or that the real one lacks, and can choose the wrong order.", "r²SCAN's large moments on Mn made several metals' volumes over 5% too large in our tests."], "caution": "The crystal's structure or ground state is in some doubt; see the notes after the results.", "structure": {"cell": {"a": 5.89}, "sites": [["Mn", "4a", 0, 0, 0], ["Ni", "4c", 0.25, 0.25, 0.25], ["Sb", "4b", 0.5, 0.5, 0.5]], "relaxed_in": "r²SCAN", "starting_structure": "a measured one from the Crystallography Open Database", "slab": {"atoms": 12, "thickness_A": 13.6, "surface_cell": {"a": 4.16, "b": 4.16, "gamma": 120.0}}}, "values": {"mean_surface_energy_J_per_m2": 1.38, "work_function_eV": [4.81, 3.68], "mean_tensile_surface_stress_averaged_over_directions_N_per_m": 0.0, "outer_atoms_move_out_from_slab_middle_A": [{"Sb": -0.1}, {"Mn": -0.14}], "moment_within_spheres_of_topmost_atoms_μB": [{"Mn": 3.8}, {"Mn": 4.04}], "their_moment_within_spheres_in_the_crystal_μB": [{"Mn": 3.88}, {"Mn": 3.88}]}, "ground_state": {"method": "r²SCAN", "program": "dft", "energy_above_hull_meV_per_atom": 0, "magnetic_order": "ferromagnetic"}, "notes_on_the_results": {"notes": ["The remaining notes are on the crystal's structure and ground state.", "Learned potentials relaxed some other structures of this formula and put them higher, and DFT didn't calculate them, so one may still be lower."]}, "run_times": {"this_property": ["The learned potential PET-OMat, first guess at the structure, which DFT may not use (3 atoms): 9 s on 4 vCPUs (AMD EPYC).", "The learned potential PET-OMat, screening and relaxations of candidate slabs, 3 runs (at most 96 atoms): from 16 s (1 face) to 69 s (7 faces) on 16 vCPUs (AMD EPYC), summing to 1.8 min.", "r²SCAN relaxation in a fixed cell, 2 runs (spin-polarised, cell with vacuum): 21 s (12 atoms, 81 k-points, 4 steps) and 97 s (15 atoms, 63 k-points, 5 steps) on 16 vCPUs.", "r²SCAN relaxation in a fixed cell (12 atoms, 81 k-points, spin-polarised, cell with vacuum, 4 steps): 90 s on 4 vCPUs (Intel Xeon Platinum 8488C).", "r²SCAN single point, 2 runs (spin-polarised, cell with vacuum): 41 s (12 atoms, 169 k-points) and 89 s (15 atoms, 130 k-points) on 16 vCPUs (Intel Xeon).", "r²SCAN single point, 4 runs (spin-polarised): from 52 s (3 atoms, 3,887 k-points) to 2.7 min (3 atoms, 4,160 k-points) on 4 vCPUs, summing to 6.2 min.", "r²SCAN relaxation in a fixed cell, 2 runs (24 atoms, spin-polarised, cell with vacuum, 5 steps): 66 s (49 k-points) and 1.8 min (45 k-points) on 16 vCPUs (Intel Xeon).", "r²SCAN single point, 4 runs (spin-polarised): from 75 s (24 atoms, 100 k-points, cell with vacuum) to 2.1 min (24 atoms, 91 k-points, cell with vacuum) on 16 vCPUs (Intel Xeon), summing to 6.7 min.", "Together these used 4.6 vCPU-hours.", "These runs were for 5 cuts of its faces together."]}}